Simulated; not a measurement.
{"formula": "Au3In3Sb", "space_group": "R-3", "property": "electric field gradients and quadrupole couplings", "method": {"name": "r²SCAN", "program": "dft", "known_error": "These runs use's own PAW data, which differ from the ground state's."}, "notes": ["The gradients are for atoms at rest. Vzz is the tensor's principal value of largest size. A coupling is the size of eQVzz/h, for the isotope's tabulated quadrupole moment Q (Stone, IAEA, INDC(NDS)-0833, 2021).", "Spin–orbit coupling is left out, which can move the gradients at and beside Au, In and Sb. In our tests it moved some heavy elements' by next to nothing, and Bi's in Bi₂Se₃ by over half."], "caution": "Some of these results are doubtful; see the notes after them.", "values": {"sites": {"Au": {"Vzz_1e21_V_per_m2": 7.88, "asymmetry": 0.76, "Vzz_axis": "at 80° to its shortest bond (to In)", "isotope": "197Au", "quadrupole_coupling_size_MHz": 104, "highest_NQR_line_MHz": 56.9}, "In": {"Vzz_1e21_V_per_m2": 9.78, "asymmetry": 0.52, "isotope": "115In", "quadrupole_coupling_size_MHz": 183, "highest_NQR_line_MHz": 29.8}, "Sb": {"Vzz_1e21_V_per_m2": -13.8, "asymmetry": 0.0, "isotope": "121Sb", "quadrupole_coupling_size_MHz": 182, "highest_NQR_line_MHz": 54.5}}}, "structure": {"cell": {"a": 8.364, "c": 17.059}, "sites": [["Au", "18f", 0.0128, 0.3662, 0.4279], ["In", "18f", 0.0124, 0.2896, 0.5989], ["Sb", "6c", 0, 0, 0.1667]], "relaxed_in": "r²SCAN", "starting_structure": "a calculated one from the Alexandria database"}, "ground_state": {"method": "r²SCAN", "program": "dft", "energy_above_hull_meV_per_atom": 131, "magnetic_order": "none"}, "notes_on_the_results": {"notes": ["By Löwdin's projections in the DFT code, Au's d orbitals hold 9.64 electrons, and dxy + dx²−y² − (dxz + dyz)/2 − dz² is −0.02, with z along the axis of Vzz. These counts move charge from anions to cations, so they compare only between sites with like neighbours, and to about 0.03 electron. A positive imbalance makes Vzz more positive, but uneven p orbitals, which aren't counted, often outweigh it.", "The gradient at Au is less sure than the known error says. Those of linear gold(I) were 11 to 38% too small, and those of square-planar gold(III) up to 1.9 mm/s off, most of all where the measured one is near zero.", "At In and Sb, a coarser mesh of k-points may change the gradient by up to a quarter, or by 0.04 × 10²¹ V/m² where it is small."]}, "run_times": {"this_property": ["r²SCAN single point with electric field gradients (14 atoms, 640 k-points): 42 s on 16 vCPUs (Intel Xeon).", "r²SCAN single point with electric field gradients on a coarser k-mesh as a check (14 atoms, 324 k-points): 35 s on 4 vCPUs (Intel Xeon).", "r²SCAN single point (14 atoms, 324 k-points): 20 s on 16 vCPUs (Intel Xeon).", "Together these used 19 vCPU-minutes."]}}